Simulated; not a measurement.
{"kind": "a ferroelectric domain wall's energy and its barrier to moving", "material": "LiTaO₃", "phase": "the lithium niobate structure (R3c, on hexagonal axes), whose non-polar parent is R-3c", "condition": "a bulk crystal strained across its polar axis, by +2% in both directions, with c relaxed, as in a film", "wall": "180° wall on (10-10), the X wall", "method": "Plane-wave PAW DFT at 0 K, with no applied field and no zero-point energy, in our DFT code, whose builds are named with the runs below. The main method is r²SCAN+rVV10, on whose forces the structures were relaxed. The periodic cell has 170 sites and two walls, and is 26 Å long. Its first two vectors are the single domain's, and its third was free, under that domain's own stress, so that the energies are enthalpies. The two domains were joined at a plane and relaxed, from 2 starts. The learned potential PET-MAD then relaxed 15 shaken or shifted copies of one wall, and DFT tried 1 of the other forms that it found. The step is a climbing elastic band of 15 images, on which one wall moves by 1.51 Å to its next like place, everywhere at once. PET-MAD relaxed 2 starting paths, and DFT 1 of them, with steps that the potential proposed. Since the path can have several humps, each method's barrier is its highest single point among the images that lie over 60% of the way up its band, or up the main method's, less any that ties with the top. LDA and HSE06 may have a lower path of their own, or a higher point between two images. All that was done again in r²SCAN and PBEsol, each from its own relaxed crystal. The values in LDA and HSE06 are single points on the main method's structures, stretched to each one's own lattice, which tend to agree better than separate relaxations would. Our DFT code's energies are on a 2×4×1 k-mesh through Γ, where the relaxations had it shifted, at a cutoff of 540 eV (510 in HSE06). Its search for lower electronic states was on for each of those points, which were closed shells, without spin. A real wall moves far more easily, by small nuclei and with the help of heat.", "numerical_checks": "In a few early wurtzites and PbTiO₃, VASP's wall energies and barriers on the same structures lay within 3% of these. In 19 walls a search three times as wide changed no energy by over 0.1%, and lowered no barrier by over 3.4 mJ/m² (7%). In short cells of 17 wurtzites and PbTiO₃ the RPA's wall energies lay 3 to 14% over r²SCAN's, and its barriers within 9%. In AgI, CuI and CuBr its energies were 25 to 290% higher, and its barriers up to 41%. In nine fluorites its energies lay within 3%, but for the Pbca wall's, which were about 10 mJ/m² (35 to 71%) lower, and its barriers were up to 54% higher. In longer cells GaN's values moved by under 1%, and the energy and barrier of PbTiO₃'s 90° wall by 1.5 and 11%.", "series": ["The 180° wall on (10-10), the X wall, in bulk LiTaO₃ that is strained across its polar axis, changing the biaxial strain"], "lab_check": "No measured barrier or binding energy was found, nor any directly measured wall energy, so those are unchecked. The main method met all three marks on walls' structure, which were set beforehand. Across LiNbO₃'s Y wall Nb's shift changes by 55.5 pm, against an imaged 55 (1% more), and goes from −90% to +90% in 4.8 Å, against 2.6 to 5.2 (arXiv:1807.06525). The Y wall is 11% lower than the X wall, and is the one that real domains favour (as quoted in arXiv:1611.02059).", "doubts": ["Some of these results are doubtful; see the notes after them."], "wall_energy_mJ_per_m2": {"r²SCAN+rVV10": 80.3, "r²SCAN": 80.9, "PBEsol": 66.3, "LDA": 61.2, "HSE06": 75.4}, "barrier_to_one_step_mJ_per_m2": {"r²SCAN+rVV10": 9.5, "r²SCAN": 8.9, "PBEsol": 8.1, "LDA": 9.7, "HSE06": 7.7}, "agreement": "The methods agree on the sign of the wall's energy, and span 24% of the largest value. The methods agree on the sign of the barrier, and span 21% of the largest value.", "frame": "The wall lies in the xy plane, with the domain A above it and B below, and a step moves it upwards, so that B grows. From the non-polar parent, A's cations are shifted against its anions towards +x, and B's towards −x, and at a 90° wall both towards +z as well. A row is a line of atoms along x.", "in_r²SCAN+rVV10": {"single_domain": {"lattice_Å": {"a": 5.219, "c": 13.604}, "tensile_stress_GPa": {"a": 4.6, "c": 0.0}, "change_of_polarisation_as_the_wall_passes_by_Berry_phases_µC_per_cm2": 112.9}, "expansion_across_the_wall_pm": 1, "offset_of_A's_Ta_lattice_from_B's_along_x_and_y_pm": [17, 0], "width_2ξ_of_a_tanh_profile_Å": 2.5, "largest_polar_shift_along_y_in_the_wall_Å": 0.0, "rows_across_the_wall": {"columns": "element, height above the wall (Å), shift along x (Å) from the middle of its 6 oxygens, or for Li of the triangle that it passes through", "rows": ["Ta -5.3 -0.178", "Li -5.3 -0.596", "Ta -3.8 -0.167", "Li -3.8 -0.587", "Ta -2.2 -0.135", "Li -2.2 -0.532", "Ta -0.7 -0.087", "Li -0.7 -0.465", "Ta 0.8 0.088", "Li 0.8 0.466", "Ta 2.3 0.136", "Li 2.3 0.532", "Ta 3.8 0.168", "Li 3.8 0.588", "Ta 5.3 0.181", "Li 5.3 0.596"]}, "bonds_and_charges": {"about": "An ion's neighbours are the counter-ions within 1.27 times the mean of its three shortest bonds.", "in_a_domain": {"Li": {"ions_by_number_of_neighbours": {"6": 2}, "shortest_mean_longest_bond_Å": [2.077, 2.188, 2.299], "least_and_most_Bader_charge": [0.91, 0.91]}, "Ta": {"ions_by_number_of_neighbours": {"6": 2}, "shortest_mean_longest_bond_Å": [1.918, 1.994, 2.07], "least_and_most_Bader_charge": [3.04, 3.04]}, "O": {"least_and_most_Bader_charge": [-1.32, -1.32]}}, "within_2.9_Å_of_the_wall": {"O": {"least_and_most_Bader_charge": [-1.35, -1.29]}, "Li": {"ions_by_number_of_neighbours": {"6": 8}, "shortest_mean_longest_bond_Å": [2.041, 2.215, 2.453], "least_and_most_Bader_charge": [0.91, 0.91]}, "Ta": {"ions_by_number_of_neighbours": {"6": 8}, "shortest_mean_longest_bond_Å": [1.931, 1.989, 2.052], "least_and_most_Bader_charge": [3.06, 3.06]}}, "the_same_at_the_top_of_the_step": {"O": {"least_and_most_Bader_charge": [-1.34, -1.29]}, "Li": {"ions_by_number_of_neighbours": {"3": 2, "6": 4}, "shortest_mean_longest_bond_Å": [1.997, 2.173, 2.413], "least_and_most_Bader_charge": [0.91, 0.91]}, "Ta": {"ions_by_number_of_neighbours": {"6": 6}, "shortest_mean_longest_bond_Å": [1.939, 1.988, 2.045], "least_and_most_Bader_charge": [3.06, 3.06]}}}, "step": {"wall's_area_in_the_cell_Å2": 71.0, "images'_energies_meV": [0, 3, 11, 19, 28, 35, 39, 41, 42, 41, 38, 33, 26, 18, 10, 3, 0], "share_of_the_step's_dipole_by_formal_charges": [0.0, 0.06, 0.12, 0.19, 0.26, 0.32, 0.38, 0.46, 0.51, 0.57, 0.64, 0.7, 0.76, 0.82, 0.88, 0.94, 1.0], "furthest_move": "Li, by 0.92 Å", "field_that_would_tilt_every_image_below_the_start_to_first_order_MV_per_cm": 1.4}}, "in_r²SCAN": {"lattice_Å": {"a": 5.24, "c": 13.647}, "tensile_stress_GPa": {"a": 4.5, "c": 0.0}, "change_of_polarisation_as_the_wall_passes_by_Berry_phases_µC_per_cm2": 114.5, "width_2ξ_Å": 2.6}, "in_PBEsol": {"lattice_Å": {"a": 5.241, "c": 13.614}, "tensile_stress_GPa": {"a": 4.3, "c": 0.0}, "change_of_polarisation_as_the_wall_passes_by_Berry_phases_µC_per_cm2": 109.6, "width_2ξ_Å": 2.5}, "band_edges": {"about": "On the k-mesh, with the potentials lined up in the middles of the domains.", "r²SCAN+rVV10": {"gap_of_a_single_domain_eV": 4.308, "gap_of_the_cell_with_walls_eV": 3.898, "shifts_of_its_valence_and_conduction_edges_eV": [0.06, -0.35]}, "HSE06": {"gap_of_a_single_domain_eV": 5.33, "gap_of_the_cell_with_walls_eV": 4.921, "shifts_of_its_valence_and_conduction_edges_eV": [0.06, -0.35]}}, "structure_in_r²SCAN+rVV10": {"about": "The atoms within 5.5 Å of the plane where the domains were joined, in Å.", "cell": [[13.604, 0.0, 0.0], [0.0, 5.219, 0.0], [4.539, 2.61, 25.62]], "atoms": ["Li 2.767 2.563 -5.270", "Li 9.569 2.553 -5.270", "Ta -0.217 2.556 -5.280", "Ta 6.585 2.559 -5.280", "O 3.366 0.576 -5.238", "O 10.168 4.539 -5.238", "O 7.895 0.974 -5.086", "O 1.094 4.141 -5.086", "O 7.900 3.511 -4.010", "O 1.098 1.604 -4.010", "Li 11.834 -0.046 -3.763", "Li 5.032 -0.057 -3.763", "Ta 8.862 -0.054 -3.782", "Ta 2.060 -0.050 -3.782", "O 12.422 3.178 -3.737", "O 5.620 1.937 -3.737", "O 3.362 3.594 -3.579", "O 10.164 1.521 -3.579", "O 3.356 0.915 -2.499", "O 10.158 4.200 -2.499", "Li 7.336 2.561 -2.244", "Li 0.534 2.554 -2.244", "Ta 4.340 2.560 -2.260", "Ta 11.142 2.555 -2.260", "O 7.892 0.558 -2.225", "O 1.090 4.557 -2.225", "O 12.405 0.961 -2.077", "O 5.603 4.154 -2.077", "O 12.426 3.500 -1.001", "O 5.624 1.615 -1.002", "Li 2.811 -0.048 -0.779", "Li 9.613 -0.056 -0.779", "Ta -0.179 -0.050 -0.765", "Ta 6.623 -0.054 -0.764", "O 3.284 3.185 -0.750", "O 10.086 1.930 -0.750", "O 7.812 3.577 -0.521", "O 1.009 1.538 -0.521", "O 7.803 0.968 0.521", "O 1.001 4.147 0.521", "Li 12.804 2.562 0.779", "Li 6.002 2.554 0.779", "Ta 8.992 2.556 0.764", "Ta 2.190 2.560 0.764", "O 12.331 0.576 0.750", "O 5.529 4.539 0.749", "O 3.188 0.891 1.001", "O 9.990 4.224 1.001", "O 3.209 3.571 2.077", "O 10.012 1.544 2.077", "Li 8.278 5.171 2.243", "Li 1.477 5.163 2.243", "Ta 4.473 5.165 2.259", "Ta 11.275 5.169 2.259", "O 7.722 3.168 2.225", "O 0.920 1.947 2.225", "O 12.258 3.525 2.500", "O 5.456 1.590 2.500", "O 12.251 0.985 3.578", "O 5.449 4.130 3.578", "Li 3.782 2.564 3.764", "Li 10.584 2.552 3.764", "Ta 13.555 2.559 3.782", "Ta 6.753 2.557 3.782", "O 3.192 0.569 3.736", "O 9.994 4.546 3.736", "O 7.715 0.903 4.009", "O 0.913 4.213 4.009", "O 7.717 3.586 5.086", "O 0.915 1.529 5.086", "Li 12.846 5.173 5.268", "Li 6.044 5.162 5.268", "Ta 9.032 5.170 5.278", "Ta 2.230 5.164 5.278", "O 12.249 3.185 5.240", "O 5.448 1.931 5.240"]}, "notes_on_the_results": {"doubts": ["In r²SCAN+rVV10: The cell's two walls aren't alike, so the energy rests on their mean, while the step is one's."]}, "run_times": ["r²SCAN+rVV10 relaxation of the unit cell in our DFT code, with starts or steps proposed by the learned potential PET-MAD, and its Berry phases, 2 runs (10 atoms): 64 to 75 s each on 8 vCPUs (AMD EPYC).", "r²SCAN+rVV10 relaxations and elastic bands of a clean wall in our DFT code, with starts or steps proposed by the learned potential PET-MAD (170 atoms): 1,892 s on 16 vCPUs (AMD EPYC).", "r²SCAN+rVV10 elastic band in our DFT code, repeated with more images, with starts or steps proposed by the learned potential PET-MAD (170 atoms): 6,923 s on 16 vCPUs (Intel Xeon).", "r²SCAN+rVV10 single points in our DFT code, with a search for lower electronic states (170 atoms): 2,268 s on 16 vCPUs (AMD EPYC).", "LDA relaxation of the unit cell in our DFT code, with starts or steps proposed by the learned potential PET-MAD, and its Berry phases, 2 runs (10 atoms): 52 to 55 s each on 8 vCPUs (AMD EPYC).", "LDA single points in our DFT code, with a search for lower electronic states (170 atoms): 737 s on 16 vCPUs (AMD EPYC).", "HSE06 relaxation of the unit cell in our DFT code, with starts or steps proposed by the learned potential PET-MAD, 2 runs (10 atoms): 95 to 129 s each on 8 vCPUs (AMD EPYC).", "HSE06 single points in our DFT code, with a search for lower electronic states (170 atoms): 356 s on one H100.", "r²SCAN relaxation of the unit cell in our DFT code, with starts or steps proposed by the learned potential PET-MAD, and its Berry phases, 2 runs (10 atoms): 76 to 80 s each on 8 vCPUs (AMD EPYC).", "r²SCAN relaxations and elastic bands of a clean wall in our DFT code, with starts or steps proposed by the learned potential PET-MAD (170 atoms): 2,759 s on 16 vCPUs (AMD EPYC).", "r²SCAN elastic band in our DFT code, repeated with more images, with starts or steps proposed by the learned potential PET-MAD (170 atoms): 2,743 s on 16 vCPUs (Intel Xeon).", "r²SCAN single points in our DFT code, with a search for lower electronic states (170 atoms): 3,295 s on 16 vCPUs (Intel Xeon).", "PBEsol relaxation of the unit cell in our DFT code, with starts or steps proposed by the learned potential PET-MAD, and its Berry phases, 2 runs (10 atoms): 60 to 66 s each on 8 vCPUs (AMD EPYC).", "PBEsol relaxations and elastic bands of a clean wall in our DFT code, with starts or steps proposed by the learned potential PET-MAD (170 atoms): 1,736 s on 16 vCPUs (AMD EPYC).", "PBEsol elastic band in our DFT code, repeated with more images, with starts or steps proposed by the learned potential PET-MAD (170 atoms): 7,064 s on 16 vCPUs (Intel Xeon).", "PBEsol single points in our DFT code, with a search for lower electronic states (170 atoms): 1,798 s on 16 vCPUs (Intel Xeon)."]}